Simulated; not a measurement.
{"formula": "MgTiIrGa", "space_group": "F-43m", "property": "Seebeck coefficient against doping and temperature", "of": {"carriers": "electrons"}, "method": {"name": "Boltzmann equation at a constant relaxation time, on HSE06's bands with spin–orbit coupling", "program": "The DFT code and BoltzTraP2 26.3.1", "known_error": "In our only tests with gaps over 1 eV in r²SCAN, on three oxides and TiCoSb, whose gaps reach 2.2 eV, it fell short of all 14 measured coefficients, typically by a third. Our tests had bands that were fitted to HSE06's levels at fewer k-points."}, "notes": ["In an intermetallic compound of a transition metal, HSE06 can make the gap far too wide.", "Each mass is that of one parabolic band with as many electrons and the same conductivity or Seebeck coefficient.", "While one sign of carrier conducts, the coefficient depends on how the relaxation time changes with energy, and not on its length. The second set of values has scattering in proportion to the density of states, which in doped crystals missed measurements by more, nearly always falling short, and sometimes had the wrong sign.", "Doping only moves the Fermi level in the static crystal's bands, which is crude at 10²¹ per cm³. Phonon drag and polarons are left out, and whether the crystal can be so doped or so heated isn't calculated.", "The remaining notes are on the crystal's structure and ground state.", "In an intermetallic compound, boride, carbide or silicide of a transition metal, the gap in r²SCAN can be too wide as well as too narrow."], "caution": "Some of these results are doubtful; see the notes after them.", "values": {"net_doping_per_cm3": [1e+18, 1e+19, 1e+20, 1e+21], "seebeck_coefficient_microvolt_per_K": {"300 K": [-682, -484, -289, -123], "600 K": [-796, -598, -401, -216], "900 K": [-836, -665, -468, -276]}, "seebeck_coefficient_with_scattering_by_density_of_states_microvolt_per_K": {"300 K": [-615, -417, -222, -50], "600 K": [-716, -518, -321, -137], "900 K": [-712, -589, -393, -204]}, "conductivity_over_relaxation_time_1e18_per_ohm_m_s": {"300 K": [0.02, 0.2, 1.9, 16], "600 K": [0.013, 0.13, 1.3, 12], "900 K": [0.01, 0.1, 1.0, 9.7]}, "undoped_seebeck_coefficient_microvolt_per_K": {"900 K": 417}, "undoped_seebeck_coefficient_with_scattering_by_density_of_states_microvolt_per_K": {"900 K": 691}, "undoped_conductivity_over_relaxation_time_1e18_per_ohm_m_s": {"900 K": 0.0026}, "undoped_carriers_of_each_sign_per_cm3": {"900 K": 7.3e+16}, "fermi_level_above_the_conduction_band_bottom_eV": {"300 K": [-0.14, -0.08, -0.02, 0.06], "600 K": [-0.36, -0.24, -0.12, 0.01], "900 K": [-0.59, -0.42, -0.24, -0.05]}, "conductivity_mass_in_electron_masses": {"300 K": [1.4, 1.4, 1.4, 1.8], "600 K": [2.2, 2.2, 2.2, 2.4], "900 K": [2.8, 2.8, 2.8, 2.9]}, "seebeck_mass_in_electron_masses": {"300 K": [4.3, 4.3, 4.3, 4.7], "600 K": [5.2, 5.2, 5.2, 5.5], "900 K": [5.9, 5.9, 5.9, 6.0]}, "highest_power_factor_over_relaxation_time_1e10_W_per_m_K2_s": {"300 K": 25, "600 K": 54, "900 K": 74}, "doping_at_that_power_factor_per_cm3": {"300 K": 6e+20, "600 K": 1e+21, "900 K": 1e+21}, "seebeck_coefficient_at_that_power_factor_microvolt_per_K": {"300 K": -151, "600 K": -216, "900 K": -276}, "gap_of_these_bands_eV": 1.49}, "structure": {"cell": {"a": 6.202}, "sites": [["Mg", "4a", 0, 0, 0], ["Ti", "4c", 0.25, 0.25, 0.25], ["Ir", "4b", 0.5, 0.5, 0.5], ["Ga", "4d", 0.75, 0.75, 0.75]], "relaxed_in": "r²SCAN", "starting_structure": "a calculated one from the Open Quantum Materials Database"}, "ground_state": {"method": "r²SCAN", "program": "dft", "energy_above_hull_meV_per_atom": 18, "magnetic_order": "none"}, "notes_on_the_results": {"notes": ["HSE06's levels were calculated at every k-point. A rough fit to them, from r²SCAN's bands, served only to choose the first of those k-points.", "The bands have a gap of 1.49 eV, against a gap of 1.17 eV in r²SCAN with spin–orbit coupling.", "Within 0.3 eV of their bottom, the conduction bands have minima at a point near k = (0.63, 0.63, 0) (12 valleys, in one spin–orbit branch), at X (3 valleys, in one spin–orbit branch, 0.11 eV higher), at L (4 valleys, 0.16 eV higher), at a point near k = (0.65, 0.65, 0) (12 valleys, in one spin–orbit branch, 0.18 eV higher) and further off at other points. Here k is in the reciprocal axes of the conventional cell. Valleys with a barrier of under 15 meV between them count as one. Where the coupling parts the spins, a valley that is named for a point may lie beside it. Where two bands cross, the interpolation can make the crossing look like a valley.", "The sums count the calculated bands' states within 1.2 eV of the band edges, with BoltzTraP2's limit on the Fermi function's argument (fd._FD_XMAX) set to 60. For the second set, our script finds the mean squared velocity at each energy in bins of 0.005 meV, on up to eight randomly shifted k-meshes.", "BoltzTraP2 interpolated the bands from 143 k-points that symmetry leaves distinct, and misses further points near the edges by about 2 meV. As a check, the sums were repeated with those further points in the interpolation, with other random shifts. That changes the given tables of Seebeck coefficients and conductivities by 1% or less, with a coefficient's size taken as at least 86 μV/K and at most 500.", "The undoped crystal's own electrons and holes change the coefficient by 10 μV/K or more up to 10¹⁸ per cm³ at 900 K, and the second set's often at heavier doping and lower temperature too. Those values hang on the gap, and on giving electrons and holes the same relaxation time.", "The undoped values hang on the gap, and the coefficient above all on the assumption that electrons and holes have the same relaxation time. At 900 K they hold only for a perfect crystal, since a real one's defects can outnumber so few carriers. At 300 and 600 K so few carriers cross the gap that they aren't given.", "The highest power factor is sought among the dopings of 10¹⁷ to 10²¹ per cm³ that give the coefficient the carriers' own sign, and leave the Fermi level within 0.5 eV of the gap. At 600 and 900 K it is still rising at one of those limits."]}, "run_times": {"this_property": ["r²SCAN+SOC single point with band energies, 6 runs (4 atoms, 6×6×6 k-mesh): from 8 s (bands at 3 k-points) to 23 s (bands at 146 k-points) on 4 vCPUs (AMD EPYC), summing to 77 s.", "Gaussian-process model of a hybrid's correction to the bands, 5 runs: 1 to 3 s each on 4 vCPUs (AMD EPYC), summing to 10 s.", "HSE06+SOC single point with band energies, 4 runs (4 atoms, 5×5×5 k-mesh, light settings): from 23 s to 41 s (both of those: bands at 20 k-points) on 16 vCPUs (AMD EPYC), summing to 2.1 min.", "HSE06+SOC single point with band energies, 2 runs (4 atoms, 5×5×5 k-mesh, light settings): 2.2 min (bands at 13 k-points) and 9.5 min (bands at 200 k-points) on 16 vCPUs (Intel Xeon).", "BoltzTraP2, band interpolation and Boltzmann transport, 2 runs (4 atoms, 14 bands): 25 s (183 irreducible k-points) and 27 s (143 irreducible k-points) on 4 vCPUs (Intel Xeon).", "BoltzTraP2, band interpolation and search for valleys (4 atoms, 14 bands, 143 irreducible k-points): 4 s on 4 vCPUs (Intel Xeon).", "Together these used 3.9 vCPU-hours."]}}